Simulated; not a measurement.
{"formula": "Y2O3", "space_group": "P-3m1", "property": "vacancy", "of": {"defect": "O vacancy", "site": ["O", "1a", 0, 0, 0], "charge": 0}, "method": {"name": "r²SCAN supercell, relaxed in a fixed cell", "program": "dft", "known_error": "In 25 pure metals the vacancy's energy was 0.3 eV from the measured one on average and up to 1.1 eV off, and O's in twelve oxides 0.8 eV and up to 1.9; no alloy or metallic compound was checked, and of magnetic compounds only two oxides, whose O vacancies were 0.3 and 0.9 eV too high."}, "notes": ["It is in a supercell of 90 atoms that repeats every 11.0 Å.", "In the compound the chemical potential of O is at most its element's, and wherever it is lower, the vacancy costs less by as much.", "Only the neutral defect was calculated, though in a crystal with a gap a charged one may cost less.", "An element's sites are numbered in the order in which the structure lists them.", "The remaining notes are on the crystal's structure and ground state.", "The gap in r²SCAN is typically 20 to 30% too narrow, by our tests."], "caution": "The crystal's structure or ground state is in some doubt; see the notes after the results.", "values": {"formation_energy_with_its_atom_put_in_its_element_eV": 6.64, "the_same_with_no_atom_moved_eV": 6.76, "element_as": "O₂ molecules", "change_of_net_moment_muB": 0.0}, "structure": {"cell": {"a": 3.656, "c": 5.847}, "sites": [["Y", "2d", "1/3", "2/3", 0.2492], ["O", "1a", 0, 0, 0], ["O", "2d", "1/3", "2/3", 0.6467]], "relaxed_in": "r²SCAN", "starting_structure": "a calculated one from the Open Quantum Materials Database"}, "ground_state": {"method": "r²SCAN", "program": "dft", "energy_above_hull_meV_per_atom": 55, "magnetic_order": "none"}, "notes_on_the_results": {"notes": ["Of the sites that DFT relaxed, the cheapest is O1.", "Relaxing moves the nearest atoms: 6 Y by 0.05 Å outwards; 6 O by 0.01 Å inwards.", "The crystal's gap in r²SCAN is 4.69 eV, and the vacancy leaves 2.0 electrons in it, about 2.8 eV above the valence band.", "A learned potential (PET-OMat) gave DFT its first guesses. It also pushed the atoms around this vacancy to look for other minima, and the lowest that it reached in that way led DFT to the same energy as another starting structure. Also relaxed: O2, 0.27 eV higher (its largest move is Y's 0.06 Å and its highest filled level lies about 3.2 eV above the valence band).", "The remaining notes are on the crystal's structure and ground state.", "The crystal lies 55 meV per atom above another structure of this formula, a measured one (COD 1513300) in space group Ia-3."]}, "run_times": {"this_property": ["The learned potential PET-OMat, relaxations of a supercell with a vacancy (89 atoms, 2 defect positions): 80 s on 16 vCPUs (AMD EPYC).", "r²SCAN relaxation in a fixed cell, 4 runs (9 k-points): from 20 s (90 atoms, 4 steps) to 62 s (89 atoms, 13 steps) on 16 vCPUs (AMD EPYC), summing to 2.5 min.", "r²SCAN single point, 9 runs (89 atoms): from 12 s (9 k-points) to 57 s (9 k-points, spin-polarised) on 16 vCPUs (AMD EPYC), summing to 5.1 min.", "r²SCAN single point, 2 runs (5 atoms): 7 s (162 k-points) and 9 s (324 k-points) on 4 vCPUs (AMD EPYC).", "Together these used 2.4 vCPU-hours.", "Its runs, timed or not, include those on the perfect crystal, but not any shared ones behind its element's energy."]}}